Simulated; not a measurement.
{"series": "Si on Ga in α-Ga₂O₃", "what_changes": "the dopant's concentration, and with it the shape of its ordered array", "about": "These values are gathered from the members' own records, and the series may have further members that aren't given here. A pair of members is compared in the methods that have both. The methods disagree on it if two put it in opposite orders, each by more than any stated margin, and it's otherwise too close to tell if one is within that margin. Signs are counted likewise. A percentage is null where the mean size is within the margin. Agreement between methods doesn't show that they're right.", "quantities": [{"quantity": "free electrons for each dopant, with holes negative", "methods_and_checks": ["Plane-wave PAW calculations in VASP 6.6.1 (our patched build) of ordered supercells with the undoped lattice, on r²SCAN's structures (with rVV10 in a layered host), with no spin–orbit coupling. Our own script unfolds their bands onto the host's."], "members": [{"member": "1.56% of the Ga sites (6.5×10²⁰ cm⁻³)", "r²SCAN": 1.0, "TASK": 1.0, "LAK": 1.0}, {"member": "3.12% of the Ga sites (1.3×10²¹ cm⁻³)", "HSE06": 1.0, "r²SCAN": 1.0, "TASK": 1.0, "LAK": 1.0}, {"member": "6.25% of the Ga sites (2.6×10²¹ cm⁻³)", "HSE06": 1.0, "r²SCAN": 1.0, "TASK": 1.0, "LAK": 1.0}], "agreement": {"margin": 0.15, "all methods": {"on_each_member's_sign": {"agree": 3, "disagree": 0}, "on_each_pair's_order": {"agree": 0, "disagree": 0, "too_close_to_tell": 3}}, "TASK against r²SCAN": {"on_each_member's_sign": {"agree": 3, "disagree": 0}, "on_each_pair's_order": {"agree": 0, "disagree": 0, "too_close_to_tell": 3}, "mean_difference": 0.0, "mean_absolute_difference_as_percent_of_the_mean_size": 0.0, "mean_absolute_difference_in_changes_between_members_as_percent_of_their_mean_size": null}, "LAK against r²SCAN": {"on_each_member's_sign": {"agree": 3, "disagree": 0}, "on_each_pair's_order": {"agree": 0, "disagree": 0, "too_close_to_tell": 3}, "mean_difference": 0.0, "mean_absolute_difference_as_percent_of_the_mean_size": 0.0, "mean_absolute_difference_in_changes_between_members_as_percent_of_their_mean_size": null}, "HSE06 against r²SCAN": {"on_each_member's_sign": {"agree": 2, "disagree": 0}, "on_each_pair's_order": {"agree": 0, "disagree": 0, "too_close_to_tell": 1}, "mean_difference": 0.0, "mean_absolute_difference_as_percent_of_the_mean_size": 0.0, "mean_absolute_difference_in_changes_between_members_as_percent_of_their_mean_size": null}}}, {"quantity": "the change in the gap between the host's band edges, at the undoped lattice, in eV", "methods_and_checks": ["Plane-wave PAW calculations in VASP 6.6.1 (our patched build) of ordered supercells with the undoped lattice, on r²SCAN's structures (with rVV10 in a layered host), with no spin–orbit coupling. Our own script unfolds their bands onto the host's. None of these functionals has the carriers' dynamical screening, which narrows a real doped crystal's gap, and only the hybrid has part of their exchange. The gap's narrowing by carriers missed our check: for Si in β-Ga₂O₃ and Zn in GaAs, HSE06 gave only about 12% of that inferred from measurements, and the meta-GGAs about 5%. For 11 isovalent dopants in tetrahedral hosts and In₂O₃, HSE06's change of gap, with the lattice free, always had the measured sign, and a median error of 0.02 eV, or 18% (15 to 34% in the meta-GGAs). It missed our check on the differences between one host's dopants. The array's shape matters. For 147 dopants in two shapes of cell, scaled to one concentration, r²SCAN's change of gap differed by a median of 0.012 eV (28% of it), and for one in ten by over 0.04 eV, or more than its own size. The edges are the host's own, at 0.45 of the way from Γ to X and at Γ, and each is the mean of any states that the dopant splits, at one k-point of the cell. Its own states, a split-off one or another valley may lie further into the gap."], "members": [{"member": "1.56% of the Ga sites (6.5×10²⁰ cm⁻³)", "r²SCAN": -0.03, "TASK": -0.038, "LAK": -0.033}, {"member": "3.12% of the Ga sites (1.3×10²¹ cm⁻³)", "HSE06": -0.183, "r²SCAN": -0.06, "TASK": -0.078, "LAK": -0.066}, {"member": "6.25% of the Ga sites (2.6×10²¹ cm⁻³)", "HSE06": -0.34, "r²SCAN": -0.123, "TASK": -0.161, "LAK": -0.137}], "agreement": {"margin": 0.01, "all methods": {"on_each_member's_sign": {"agree": 3, "disagree": 0}, "on_each_pair's_order": {"agree": 3, "disagree": 0}}, "TASK against r²SCAN": {"on_each_member's_sign": {"agree": 3, "disagree": 0}, "on_each_pair's_order": {"agree": 3, "disagree": 0}, "mean_difference": -0.0213, "mean_absolute_difference_as_percent_of_the_mean_size": 30.0, "mean_absolute_difference_in_changes_between_members_as_percent_of_their_mean_size": 32.3}, "LAK against r²SCAN": {"on_each_member's_sign": {"agree": 3, "disagree": 0}, "on_each_pair's_order": {"agree": 3, "disagree": 0}, "mean_difference": -0.00767, "mean_absolute_difference_as_percent_of_the_mean_size": 10.8, "mean_absolute_difference_in_changes_between_members_as_percent_of_their_mean_size": 11.8}, "HSE06 against r²SCAN": {"on_each_member's_sign": {"agree": 2, "disagree": 0}, "on_each_pair's_order": {"agree": 1, "disagree": 0}, "mean_difference": -0.17, "mean_absolute_difference_as_percent_of_the_mean_size": 185.8, "mean_absolute_difference_in_changes_between_members_as_percent_of_their_mean_size": 149.2}}}, {"quantity": "the change in the gap once the lattice is free, in eV", "methods_and_checks": ["Plane-wave PAW calculations in VASP 6.6.1 (our patched build) of ordered supercells with the undoped lattice, on r²SCAN's structures (with rVV10 in a layered host), with no spin–orbit coupling. Our own script unfolds their bands onto the host's. None of these functionals has the carriers' dynamical screening, which narrows a real doped crystal's gap, and only the hybrid has part of their exchange. The gap's narrowing by carriers missed our check: for Si in β-Ga₂O₃ and Zn in GaAs, HSE06 gave only about 12% of that inferred from measurements, and the meta-GGAs about 5%. For 11 isovalent dopants in tetrahedral hosts and In₂O₃, HSE06's change of gap, with the lattice free, always had the measured sign, and a median error of 0.02 eV, or 18% (15 to 34% in the meta-GGAs). It missed our check on the differences between one host's dopants. The array's shape matters. For 147 dopants in two shapes of cell, scaled to one concentration, r²SCAN's change of gap differed by a median of 0.012 eV (28% of it), and for one in ten by over 0.04 eV, or more than its own size. The edges are the host's own, at 0.45 of the way from Γ to X and at Γ, and each is the mean of any states that the dopant splits, at one k-point of the cell. Its own states, a split-off one or another valley may lie further into the gap. To that is added the undoped host's change of gap, in r²SCAN, under the strain that would free the doped cell."], "members": [{"member": "1.56% of the Ga sites (6.5×10²⁰ cm⁻³)", "r²SCAN": -0.038, "TASK": -0.046, "LAK": -0.041}, {"member": "3.12% of the Ga sites (1.3×10²¹ cm⁻³)", "HSE06": -0.198, "r²SCAN": -0.075, "TASK": -0.093, "LAK": -0.081}, {"member": "6.25% of the Ga sites (2.6×10²¹ cm⁻³)", "HSE06": -0.366, "r²SCAN": -0.15, "TASK": -0.188, "LAK": -0.164}], "agreement": {"margin": 0.01, "all methods": {"on_each_member's_sign": {"agree": 3, "disagree": 0}, "on_each_pair's_order": {"agree": 3, "disagree": 0}}, "TASK against r²SCAN": {"on_each_member's_sign": {"agree": 3, "disagree": 0}, "on_each_pair's_order": {"agree": 3, "disagree": 0}, "mean_difference": -0.0213, "mean_absolute_difference_as_percent_of_the_mean_size": 24.3, "mean_absolute_difference_in_changes_between_members_as_percent_of_their_mean_size": 26.8}, "LAK against r²SCAN": {"on_each_member's_sign": {"agree": 3, "disagree": 0}, "on_each_pair's_order": {"agree": 3, "disagree": 0}, "mean_difference": -0.00767, "mean_absolute_difference_as_percent_of_the_mean_size": 8.7, "mean_absolute_difference_in_changes_between_members_as_percent_of_their_mean_size": 9.8}, "HSE06 against r²SCAN": {"on_each_member's_sign": {"agree": 2, "disagree": 0}, "on_each_pair's_order": {"agree": 1, "disagree": 0}, "mean_difference": -0.17, "mean_absolute_difference_as_percent_of_the_mean_size": 150.7, "mean_absolute_difference_in_changes_between_members_as_percent_of_their_mean_size": 124.0}}}, {"quantity": "the Fermi level's depth into the conduction band, in eV", "methods_and_checks": ["Plane-wave PAW calculations in VASP 6.6.1 (our patched build) of ordered supercells with the undoped lattice, on r²SCAN's structures (with rVV10 in a layered host), with no spin–orbit coupling. Our own script unfolds their bands onto the host's. The rise of the absorption edge, or of the Fermi level over the valence edge, missed our check: for 10 donors in oxides and GaN, HSE06's was always above the measured one, by a median of 0.24 eV, or 82%, and the meta-GGAs' by 0.23 to 0.29 eV. It had the right order in 39 of the 41 pairs of one lab's samples that differ by over 0.05 eV. Between two shapes of cell, for 120 donors and acceptors in r²SCAN, the dopant's effect on the Fermi level differed by a median of 0.006 eV (2% of its depth), and for one in ten by over 0.04 eV (9%). Its effect on the mass differed by under 4% of the mass for nine in ten."], "members": [{"member": "1.56% of the Ga sites (6.5×10²⁰ cm⁻³)", "r²SCAN": 0.882, "TASK": 0.821, "LAK": 0.862}, {"member": "3.12% of the Ga sites (1.3×10²¹ cm⁻³)", "HSE06": 1.323, "r²SCAN": 1.273, "TASK": 1.201, "LAK": 1.251}, {"member": "6.25% of the Ga sites (2.6×10²¹ cm⁻³)", "HSE06": 1.889, "r²SCAN": 1.774, "TASK": 1.695, "LAK": 1.756}], "agreement": {"margin": 0.03, "all methods": {"on_each_member's_sign": {"agree": 3, "disagree": 0}, "on_each_pair's_order": {"agree": 3, "disagree": 0}}, "TASK against r²SCAN": {"on_each_member's_sign": {"agree": 3, "disagree": 0}, "on_each_pair's_order": {"agree": 3, "disagree": 0}, "mean_difference": -0.0707, "mean_absolute_difference_as_percent_of_the_mean_size": 5.4, "mean_absolute_difference_in_changes_between_members_as_percent_of_their_mean_size": 2.0}, "LAK against r²SCAN": {"on_each_member's_sign": {"agree": 3, "disagree": 0}, "on_each_pair's_order": {"agree": 3, "disagree": 0}, "mean_difference": -0.02, "mean_absolute_difference_as_percent_of_the_mean_size": 1.5, "mean_absolute_difference_in_changes_between_members_as_percent_of_their_mean_size": 0.4}, "HSE06 against r²SCAN": {"on_each_member's_sign": {"agree": 2, "disagree": 0}, "on_each_pair's_order": {"agree": 1, "disagree": 0}, "mean_difference": 0.0825, "mean_absolute_difference_as_percent_of_the_mean_size": 5.4, "mean_absolute_difference_in_changes_between_members_as_percent_of_their_mean_size": 13.0}}}, {"quantity": "the electrons' optical mass, in free electron masses", "methods_and_checks": ["Plane-wave PAW calculations in VASP 6.6.1 (our patched build) of ordered supercells with the undoped lattice, on r²SCAN's structures (with rVV10 in a layered host), with no spin–orbit coupling. Our own script unfolds their bands onto the host's. The masses missed our check against measured plasma energies: for 10 pairs of host and dopant, HSE06's median error was 32%, and the meta-GGAs' 19 to 34%. In HSE06, Mo in In₂O₃ got no mass, and counts as a miss. P in Ge was within 1%, Sn in In₂O₃ about 10% too light, C in GaAs 45% too heavy, and Nb in SrTiO₃ 65% too light. Two labs' masses for Al in ZnO themselves differ by a factor of 1.8. Between two shapes of cell, for 120 donors and acceptors in r²SCAN, the dopant's effect on the Fermi level differed by a median of 0.006 eV (2% of its depth), and for one in ten by over 0.04 eV (9%). Its effect on the mass differed by under 4% of the mass for nine in ten."], "members": [{"member": "1.56% of the Ga sites (6.5×10²⁰ cm⁻³)", "r²SCAN": 0.374, "TASK": 0.389, "LAK": 0.377}, {"member": "3.12% of the Ga sites (1.3×10²¹ cm⁻³)", "HSE06": 0.416, "r²SCAN": 0.443, "TASK": 0.451, "LAK": 0.443}, {"member": "6.25% of the Ga sites (2.6×10²¹ cm⁻³)", "HSE06": 0.504, "r²SCAN": 0.552, "TASK": 0.552, "LAK": 0.547}], "agreement": {"margin": 0.04, "all methods": {"on_each_member's_sign": {"agree": 3, "disagree": 0}, "on_each_pair's_order": {"agree": 3, "disagree": 0}}, "TASK against r²SCAN": {"on_each_member's_sign": {"agree": 3, "disagree": 0}, "on_each_pair's_order": {"agree": 3, "disagree": 0}, "mean_difference": 0.00767, "mean_absolute_difference_as_percent_of_the_mean_size": 1.7, "mean_absolute_difference_in_changes_between_members_as_percent_of_their_mean_size": 8.4}, "LAK against r²SCAN": {"on_each_member's_sign": {"agree": 3, "disagree": 0}, "on_each_pair's_order": {"agree": 3, "disagree": 0}, "mean_difference": -0.000667, "mean_absolute_difference_as_percent_of_the_mean_size": 0.6, "mean_absolute_difference_in_changes_between_members_as_percent_of_their_mean_size": 4.5}, "HSE06 against r²SCAN": {"on_each_member's_sign": {"agree": 2, "disagree": 0}, "on_each_pair's_order": {"agree": 1, "disagree": 0}, "mean_difference": -0.0375, "mean_absolute_difference_as_percent_of_the_mean_size": 7.5, "mean_absolute_difference_in_changes_between_members_as_percent_of_their_mean_size": 19.3}}}, {"quantity": "the electrons' optical mass over that of the undoped host's rigid bands with as many, less one, in %", "methods_and_checks": ["Plane-wave PAW calculations in VASP 6.6.1 (our patched build) of ordered supercells with the undoped lattice, on r²SCAN's structures (with rVV10 in a layered host), with no spin–orbit coupling. Our own script unfolds their bands onto the host's. Between two shapes of cell, for 120 donors and acceptors in r²SCAN, the dopant's effect on the Fermi level differed by a median of 0.006 eV (2% of its depth), and for one in ten by over 0.04 eV (9%). Its effect on the mass differed by under 4% of the mass for nine in ten."], "members": [{"member": "1.56% of the Ga sites (6.5×10²⁰ cm⁻³)", "r²SCAN": 0.0, "TASK": 0.0, "LAK": 0.0}, {"member": "3.12% of the Ga sites (1.3×10²¹ cm⁻³)", "HSE06": -1.0, "r²SCAN": 1.0, "TASK": 1.0, "LAK": 1.0}, {"member": "6.25% of the Ga sites (2.6×10²¹ cm⁻³)", "HSE06": -2.0, "r²SCAN": 3.0, "TASK": 3.0, "LAK": 3.0}], "agreement": {"margin": 8.0, "all methods": {"on_each_member's_sign": {"agree": 0, "disagree": 0, "too_close_to_tell": 3}, "on_each_pair's_order": {"agree": 0, "disagree": 0, "too_close_to_tell": 3}}, "TASK against r²SCAN": {"on_each_member's_sign": {"agree": 0, "disagree": 0, "too_close_to_tell": 3}, "on_each_pair's_order": {"agree": 0, "disagree": 0, "too_close_to_tell": 3}, "mean_difference": 0.0, "mean_absolute_difference_as_percent_of_the_mean_size": null, "mean_absolute_difference_in_changes_between_members_as_percent_of_their_mean_size": null}, "LAK against r²SCAN": {"on_each_member's_sign": {"agree": 0, "disagree": 0, "too_close_to_tell": 3}, "on_each_pair's_order": {"agree": 0, "disagree": 0, "too_close_to_tell": 3}, "mean_difference": 0.0, "mean_absolute_difference_as_percent_of_the_mean_size": null, "mean_absolute_difference_in_changes_between_members_as_percent_of_their_mean_size": null}, "HSE06 against r²SCAN": {"on_each_member's_sign": {"agree": 0, "disagree": 0, "too_close_to_tell": 2}, "on_each_pair's_order": {"agree": 0, "disagree": 0, "too_close_to_tell": 1}, "mean_difference": -3.5, "mean_absolute_difference_as_percent_of_the_mean_size": null, "mean_absolute_difference_in_changes_between_members_as_percent_of_their_mean_size": null}}}, {"quantity": "the lattice's mean linear strain over the dopants' density, in Å³", "methods_and_checks": ["r²SCAN in VASP 6.6.1 (our patched build): the stress of an ordered supercell, relaxed at the undoped lattice, over the host's stiffness. Against measured lattices, for 17 dopants in Si, Ge, diamond, GaAs, GaSb and two oxides, the median error in the strain over the dopants' density was 0.25 Å³, or 9%, with every sign right, which passed our check. In those oxides, Nb's in SrTiO₃ was 1% too large, and Sn's in In₂O₃ 37% too small. It has no layered host."], "members": [{"member": "1.56% of the Ga sites (6.5×10²⁰ cm⁻³)", "r²SCAN": 0.37}, {"member": "3.12% of the Ga sites (1.3×10²¹ cm⁻³)", "r²SCAN": 0.34}, {"member": "6.25% of the Ga sites (2.6×10²¹ cm⁻³)", "r²SCAN": 0.32}]}]}